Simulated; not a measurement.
{"formula": "LaCu3Ni4O12", "space_group": "Im-3", "property": "relaxed structure and formation energy", "method": {"name": "r²SCAN+U (U = 3 eV on Cu and 2.4 eV on Ni)", "program": "dft", "known_error": "On oxides, oxysalts and halides of mono- and divalent Cu in our tests, each left out of the fit of its elements' energies, it missed measured formation enthalpies by 0.02 eV per atom on average. Its competing phases and elements may have used any of our builds. Put on one zero, their energies agreed within 0.13 meV per atom in nine of ten, but about one magnetic run in fifty ended in another state."}, "notes": ["A learned potential took the relaxation's first steps, and DFT finished it. No distortion of lower symmetry was looked for, except any that an order of spins or orbitals brings, so the crystal may be unstable against one.", "The hull is built from a list of measured and predicted phases of these elements, in the same method. Most of those were relaxed by a learned potential and then loosely by DFT, which in a few left the potential's cell as it was.", "The energies of the metals with a U, and of O₂, F₂ and Cl₂, each have a shift that is fitted to measured formation enthalpies.", "The states at the Fermi level are averaged over about 0.1 eV.", "The formation energy is relative to double hcp La, Cu's fitted energy, Ni's fitted energy and O₂'s fitted energy.", "Our list of phases has no other structure of this formula, so none was compared.", "r²SCAN+U can choose the wrong magnetic order, or give one to a crystal that really has none."], "caution": "Some of these results are doubtful; see the notes after them.", "values": {"formation_energy_eV_per_atom": -1.213, "energy_above_hull_meV_per_atom": 25, "band_gap_eV": 0.0, "states_at_fermi_level_per_eV_per_atom": 0.18, "unenhanced_sommerfeld_coefficient_mJ_per_K2_per_mol_of_atoms": 0.42, "density_g_per_cm3": 6.58, "volume_Å3_per_atom": 9.54, "magnetic_order": "ferromagnetic", "kind_of_order_is_decided_in_this_method": true, "net_moment_μB_per_formula_unit": 4.0, "dimensions_of_bonding": 3, "is_polar": false, "nearest_neighbours_Å": {"Cu–O": 1.86, "Ni–O": 1.95, "La–O": 2.59}, "neighbours": {"La": "12 O at 2.59 Å [LaO₁₂ icosahedron]", "Cu": "4 O at 1.86 Å [CuO₄ square, angles 86 to 94°]", "Ni": "6 O at 1.95 Å [NiO₆ octahedron]", "O": "1 Cu at 1.86 Å, 2 Ni at 1.95 Å and 1 La at 2.59 Å"}, "shortest_distances_of_other_pairs_Å": {"La–Ni": 3.14, "Cu–Ni": 3.14, "La–Cu": 3.63, "Cu–Cu": 3.63, "Ni–Ni": 3.63}, "lowest_mixture_of_other_formulas": [{"formula": "Ni7O8", "space_group": "Fm-3m", "share_of_atoms": 0.321, "formation_energy_eV_per_atom": -1.166, "structure_is_from": "our own calculations"}, {"formula": "CuO", "space_group": "C2/c", "share_of_atoms": 0.3, "formation_energy_eV_per_atom": -0.813, "structure_is_from": "the Materials Project"}, {"formula": "LaNiO3", "space_group": "R-3c", "share_of_atoms": 0.25, "formation_energy_eV_per_atom": -2.478, "structure_is_from": "the Materials Project"}, {"formula": "O2", "share_of_atoms": 0.129}], "energy_above_that_mixture_meV_per_atom": 25}, "structure": {"cell": {"a": 7.254}, "sites": [["La", "2a", 0, 0, 0], ["Cu", "6b", 0, 0.5, 0.5], ["Ni", "8c", 0.25, 0.25, 0.25], ["O", "24g", 0, 0.1744, 0.3119]], "relaxed_in": "r²SCAN+U (U = 3 eV on Cu and 2.4 eV on Ni)", "before_relaxation": {"source": "a calculated one from the Alexandria database", "space_group": "Im-3", "cell": {"a": 7.353}, "sites": [["La", "2a", 0, 0, 0], ["Cu", "6b", 0, 0.5, 0.5], ["Ni", "8c", 0.25, 0.25, 0.25], ["O", "24g", 0, 0.1715, 0.3122]]}}, "notes_on_the_results": {"notes": ["Through its 12 O, La shares faces with 8 Ni, and edges with 6 Cu. Through its 4 O, Cu shares edges with 2 La, and corners with 8 Ni. Through its 6 O, Ni shares faces with 2 La, and corners with 6 Cu and 6 Ni (Ni–O–Ni 137°).", "The relaxed crystal is itself among the listed phases, one from Alexandria.", "The Ni ions lie on a symmetry axis and, by a rough count from the net moment, may have their d level partly filled, and no run started from a Jahn–Teller distortion that alternates from ion to ion. So r²SCAN+U could have missed a gap that needs such a distortion, or an order of the orbitals or charges.", "Occupations of the d shells' natural orbitals, out of 1 for each spin, with U = 3 eV on Cu and 2.4 eV on Ni: Cu, majority 0.99 × 3, 0.98, 0.70 and minority 0.99 × 3, 0.98, 0.57; Ni, majority 0.99 × 3, 0.84 × 2 and minority 0.99 × 3, 0.25 × 2.", "The electrons with a U may settle in several states, and this is the lowest that a search found in this cell.", "The crystal comes out as a metal with its U, which suits insulators: a U favours moments, and an order of charges or orbitals that would open a gap can be missed."]}, "run_times": {"relaxation_and_ground_state": ["The learned potential PET-OMat, first guess at the structure, which DFT may not use (20 atoms): 11 s on 4 vCPUs (AMD EPYC).", "r²SCAN+U single point, 18 runs (20 atoms, spin-polarised): from 5 s (3×3×3 k-mesh, light settings) to 87 s (4×4×4 k-mesh) on 4 vCPUs, summing to 7.7 min.", "r²SCAN+U single point (20 atoms, 4×4×4 k-mesh, spin-polarised): 4 s on one H100 GPU.", "r²SCAN+U search for the lowest filling of the orbitals, 3 runs (20 atoms, 3×3×3 k-mesh, spin-polarised, light settings): 23 to 49 s each on 4 vCPUs (Intel Xeon), summing to 1.7 min.", "r²SCAN+U relaxation (20 atoms, 6×6×6 k-mesh, spin-polarised, 5 steps): 23 s on 16 vCPUs (AMD EPYC).", "r²SCAN+U single point, 4 runs (20 atoms, light settings): from 12 s (6×6×6 k-mesh) to 30 s (256 k-points, spin-polarised) on 4 vCPUs (AMD EPYC), summing to 87 s.", "r²SCAN+U single point, 12 runs (spin-polarised): from 15 s (20 atoms, 6×6×6 k-mesh, light settings) to 4.2 min (80 atoms, 128 k-points) on 16 vCPUs (AMD EPYC), summing to 14 min.", "r²SCAN+U relaxation, 3 runs (spin-polarised): from 97 s (40 atoms, 250 k-points, 5 steps) to 3.4 min (40 atoms, 100 k-points, 9 steps) on 16 vCPUs (AMD EPYC), summing to 7.5 min.", "r²SCAN+U single point with band energies, 2 runs (20 atoms, 8×8×8 k-mesh, spin-polarised): 12 s (bands at 12 k-points) and 27 s (bands at 90 k-points) on 16 vCPUs (AMD EPYC).", "Together these used 6.7 vCPU-hours and 4 s of an H100."]}}